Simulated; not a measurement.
{"formula": "ScTa4Ru5", "space_group": "P4/mmm", "property": "magnetic ground state among collinear orders", "method": {"name": "r²SCAN", "program": "dft", "known_error": "On metals with no moment on V to Ni or in an f shell in our tests, it told rightly whether a magnet has a net moment or is an antiferromagnet in 4 of 7, gave moments to 7 of 18 that have no magnetic order, and made weak magnets' moments several times too large. Its competing phases and elements may have used any of our builds. Put on one zero, their energies agreed within 0.13 meV per atom in nine of ten, but about one magnetic run in fifty ended in another state."}, "notes": ["The moments are spins alone, and a site's is that within a sphere whose radius is about 0.4 of its atom's shortest bond.", "A label such as Ta2 counts that element's sites, in the structure's order.", "The values with spin–orbit coupling rest on a further run, with no atom moved and the spins started along c. All the others leave it out.", "The polarisation is averaged over about 0.1 eV.", "The magnetic orders were compared without spin–orbit coupling, which is strong on Ru, and can change which is lowest."], "caution": "Some of these results are doubtful; see the notes after them.", "structure": {"cell": {"a": 3.171, "c": 15.774}, "sites": [["Sc", "1a", 0, 0, 0], ["Ta", "2g", 0, 0, 0.2009], ["Ta", "2g", 0, 0, 0.4006], ["Ru", "1d", 0.5, 0.5, 0.5], ["Ru", "2h", 0.5, 0.5, 0.1065], ["Ru", "2h", 0.5, 0.5, 0.3025]], "relaxed_in": "r²SCAN", "starting_structure": "a calculated one from the Alexandria database"}, "values": {"magnetic_order": "ferromagnetic", "kind_of_order_is_decided_in_this_method": false, "net_moment_μB_per_formula_unit": 1.42, "magnetisation_T": 0.1, "site_moments_μB": {"Ta2": 0.05, "Ru1": 0.48, "Ru2": 0.05, "Ru3": 0.41}, "spin_polarisation_at_fermi_level_percent": 59, "with_spin_orbit": {"sizes_of_spin_moments_μB": {"Ru": {"from": 0.04, "to": 0.47}}, "net_spin_moment_μB_per_formula_unit": 1.36}, "without_it_on_the_same_k_points": {"sizes_of_spin_moments_μB": {"Ru": {"from": 0.04, "to": 0.48}}, "net_spin_moment_μB_per_formula_unit": 1.37}, "list_of_orders": [{"order": "parallel spins", "energy_meV_per_magnetic_atom": 0}, {"order": "spins opposed in none of the Ru1–Ru3 pairs at 3.15 Å, none of the Ru1–Ru1 pairs at 3.16 Å and all of the Ru3–Ru3 pairs at 9.60 Å", "energy_meV_per_magnetic_atom": 3.0}, {"order": "spins opposed in all of the Ru1–Ru3 pairs at 3.15 Å, none of the Ru1–Ru1 pairs at 3.16 Å and none of the Ru3–Ru3 pairs at 9.60 Å", "energy_meV_per_magnetic_atom": 11.8}]}, "ground_state": {"method": "r²SCAN", "program": "dft", "energy_above_hull_meV_per_atom": 58}, "notes_on_the_results": {"notes": ["By their coarse meshes of k-points, the list's energies can be several meV off.", "The magnetic order is undecided, since the lowest states are too close to rank with confidence. One of them has opposed spins and no net moment, and the values are for another. DFT often gives a metal weak moments that the real one lacks, so this one's may not be real.", "This is the lowest state found from 15 collinear starts. The list's distances and energies, per magnetic atom, are from rougher runs with fewer k-points, on the structure relaxed from parallel spins. With the two compared states relaxed and with the full k-points, the best other state lies 0.8 meV per magnetic atom higher. The list leaves out further states, from +12.9 up. The atoms that count as magnetic here are 3/5 of the Ru."]}}